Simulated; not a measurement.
{"formula": "GaSb", "space_group": "P6_3mc", "property": "point defect", "of": {"defect": "Sn on Ga's site"}, "method": {"name": "r²SCAN+rVV10 supercell at one k-point, searched from several starting structures in PBEsol, corrected for its size, and set against HSE06's band edges", "program": "VASP 6.6.1, with our DFT code for the band edges and the permittivity, and pydefect 0.10.1 for the correction"}, "notes": ["Charges from +1 to −1 were calculated, in a supercell of 48 atoms whose images lie 11.2 Å apart. There, at one mean-value k-point, away from Γ, VASP relaxed twelve defect structures with PBEsol, and then, with r²SCAN+rVV10, the best at each charge that the defect held. A relaxation stops, often at its first step in the second functional, once it is predicted to gain under 4 meV more in the first or 8 meV in the second, and that gain is counted. One that runs out of steps may have up to 50 meV left. The size correction (after Kumagai and Oba) uses a static permittivity of 14.8 to 15.3 by axis. Across a direct gap of only 0.45 eV that permittivity may be too large, and so the correction too small.", "Only the nearest neighbours are listed, so longer bonds may be left out.", "The remaining notes are on the crystal's structure and ground state.", "The ground state's two gaps alone don't show whether spin–orbit coupling has inverted the bands.", "With spin–orbit coupling a gap in r²SCAN+rVV10 is usually too narrow, unless the bands are inverted, so it needn't be nearer the real one than the gap without."], "caution": "The crystal's structure or ground state is in some doubt; see the notes after the results.", "structure": {"cell": {"a": 4.301, "c": 7.094}, "sites": [["Ga", "2b", "1/3", "2/3", 0], ["Sb", "2b", "1/3", "2/3", 0.3737]], "relaxed_in": "r²SCAN+rVV10", "starting_structure": "a calculated one from the Materials Project"}, "values": {"host_band_gap_eV": 0.74, "stable_charges": [1, 0], "transition_levels": [{"charges": "+1/0", "above_valence_band_eV": 0.73, "below_conduction_band_eV": 0.01, "kind": "shallow donor"}], "formation_energy_with_fermi_level_at_valence_band_top_eV": {"+1": 0.19, "0": 0.92, "-1": 1.87}, "formation_energy_with_fermi_level_in_mid_gap_eV": 0.56, "growth_for_these_energies": {"favours_the_defect": "most", "chemical_potentials_from_elements_at_0_K_eV": {"Sn": 0.0, "Ga": -0.37}, "in_equilibrium_with": ["solid SnSb from the Materials Project"]}}, "ground_state": {"method": "r²SCAN+rVV10", "program": "our DFT code", "energy_above_hull_meV_per_atom": 12, "magnetic_order": "none"}, "notes_on_the_results": {"notes": ["Aligned by the mean electrostatic potential, HSE06's valence-band top lies 0.13 eV below r²SCAN+rVV10's, and its conduction-band bottom 0.20 eV above r²SCAN+rVV10's, whose gap is 0.41 eV with the supercell's settings. These values leave out spin–orbit coupling, which narrows the ground state's gap by 0.23 eV. Unless it is said below, a deep level stays put while those edges move, so its depth changes by that edge's shift.", "The level (+1/0) is shallow: no deeper state of its electron was found by a search that began in PBEsol, and a hydrogen-like model with a calculated band mass of 0.1 free-electron masses binds it by under 0.01 eV. No negative state was found to be stable in the gap (though the crossing (+1/−1) lies only 0.10 eV inside the conduction band).", "At a charge of +1, it has 4 Sb at 2.80 Å, where Ga had 4 Sb at 2.64 Å.", "At a charge of −1 it or the atoms near it can rearrange, but the best such structure that was found misses being stable by 0.21 eV where it comes nearest: it has 4 Sb at 2.81 to 3.42 Å and 2 Ga at 3.18 to 3.24 Å, where Ga had 4 Sb at 2.64 Å (of which 1 Sb is now 4.07 Å away), and lies 1.8 Å off the site.", "The remaining notes are on the crystal's structure and ground state.", "The crystal lies 12 meV per atom above another structure of this formula, one from the Materials Project in space group F-43m.", "In r²SCAN+rVV10, a gap as narrow as this crystal's is often half the real one, or less."], "on_the_method": {"known_error": "Twenty donors' levels were 0.15 eV from measured ones on average, but the seven deeper than 0.1 eV were 0.4 off and the worst 1.4; formation energies were 0.5 eV off for Schottky and Frenkel pairs, nearly all in halides, and a like calculation of neutral oxygen vacancies was 0.8 eV off."}}, "run_times": {"this_property": ["Our DFT code, r²SCAN single point, 2 runs (4 atoms): 6 s (108 k-points) and 9 s (486 k-points) on 4 vCPUs.", "Our DFT code, r²SCAN single point with band energies, 2 runs (4 atoms, 245 k-points): 7 s (bands at 15 k-points) and 12 s (bands at 112 k-points) on 4 vCPUs (Intel Xeon).", "Our DFT code, HSE06 single point with band energies (4 atoms, 196 k-points, bands at 2 k-points): 27 s on 16 vCPUs (AMD EPYC).", "Our DFT code, r²SCAN single point with band energies (4 atoms, 196 k-points, bands at 4 k-points): 6 s on 4 vCPUs (AMD EPYC).", "Our DFT code, r²SCAN DFPT Γ-point phonons, permittivity and Born charges with their ground state (4 atoms, 486 k-points, 1,568-point k-mesh for the density and further k-points of its own for the field's response): 68 s on 16 vCPUs (AMD EPYC).", "pydefect, finite-size charge corrections, 11 runs: 2 to 3 s each on 4 vCPUs (AMD EPYC), summing to 26 s.", "Its runs, timed or not, include those on the perfect crystal, and any on an element, but not those behind its hull of competing phases."]}}